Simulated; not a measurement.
{"film": "amorphous In–Ga oxide (In:Ga = 1:5)", "defect": "two H in an oxygen vacancy", "method": "Plane-wave PAW DFT in VASP 6.6.1, with the potentials In_d, Ga_d_GW, Zn, O and H, at 450 eV, in a periodic amorphous cell of about 72 metal atoms, made self-consistent at the one k-point (¼, ¼, ¼). Each run begins with a rough one in PBEsol, which in a charged cell gives a BRMIX warning, as it starts from neutral atoms. Every run is a single point at a structure that r²SCAN relaxed in our DFT code, in a cell that a learned potential had quenched. A defect's structure is a minimum from a search about one site. It needn't be the lowest there, nor its charge the stable one. The cell has one defect for about 100 O, and a uniform background cancels any charge. Its O are matched to the perfect film's by the least movement, which also names any vacant site, and a distance from the defect is from the nearest of that site and its H. r²SCAN and LAK are meta-GGAs, and HSE06 is a screened hybrid. A shift is a core electron's binding energy, as XPS sees it, less its element's mean in the perfect cell. An initial-state shift has no hole, and is that of the depth of r²SCAN's 1s level, for the metals too. A shift with the hole comes from the cost in total energy of taking an electron from one atom's O 1s, In 3d, Ga 2p or Zn 2p shell and out of the cell, while the valence electrons relax, without spin, and the atoms and the other core electrons are held. That cost less the 1s level's depth is set against its mean over eight O, or two atoms of that metal, drawn at random from the perfect cell, and the difference is added to the initial-state shift. A defect's cell is aligned with the perfect one on the levels of the half of the atoms that lie furthest from the defect. The atoms described are any hydroxyl's O, the nearest metal to any H on metal and, where electrons are trapped, the nearby metal or pair of metals whose spheres gain most s electrons in r²SCAN. Beside an H, those must also match the metals that hold the electrons in our DFT code. If that leaves no O or no metal, the most changed one is added, which is that within 4 Å whose 1s level the defect moves most, up or down. In, Ga and Zn count as bonded to O within 2.65, 2.35 and 2.5 Å, and to H within 2.45, 2.2 and 2.25, and H to O within 1.3.", "film's_making": "The film is modelled by 8 cubic, periodic and stoichiometric cells of 180 atoms, with no surface and no hydrogen of their own. A learned potential cooled each from a melt, at 10 K/ps from 1,900 to 700 K, at no pressure. r²SCAN relaxed the cells to zero pressure, though a cube keeps a shear stress of about 1 GPa, and aged them: it put a vacancy (neutral, and +2) or a proton at each O, or a hydride beside each metal atom, relaxed, undid that and relaxed again, and kept any form that was over 0.04 eV lower with no O–O or metal–metal bond. A wider search can still find lower ones. A sputtered or ALD film isn't made so, and its structure may differ.", "known_errors": "An initial-state shift can have the wrong sign beside a defect: in our first 450 or so defects, r²SCAN's hole added 0.4 to 1.0 eV at a hydroxyl, and took 0.3 to 1.0 eV from a metal with trapped electrons, 0.2 ± 0.1 from a hydride's metal and 0.1 ± 0.2 from an O beside a vacancy. Beside a charged defect that was alone, with no free carriers, the shifts would be roughly 0.2 eV higher for each positive charge and lower for each negative one, which can be 100% of them, and that isn't added. The few drawn atoms leave the zero of the shifts with a hole unsure by about 0.04 eV, or 8% of a shift of 0.5 eV. In five defects' cells, a cutoff of 600 eV or four k-points moved r²SCAN's shifts by at most 0.01 eV, or 2% of their mean size. Between gases, such shifts were within about 5% of those of PySCF with all electrons, though each metal had only two or three gases. No larger cell was tried, and no second code has repeated a film.", "lab_check": "Against hydroxyls' measured O 1s shifts in eight crystalline hydroxides and oxyhydroxides, r²SCAN's were 14% (0.16 eV) off on average, mostly too small, which passes our bar of 25%. LAK's and HSE06's were 12% off. In amorphous InGaZnO₄, ZnGa₂O₄ and ZnAl₂O₄, seven separations of O 1s from a metal's line, less the same in that metal's own oxide, were 92% (0.23 eV) off in r²SCAN, which misses that bar, though the sources themselves scatter by 0.1 to 0.3 eV. The shifts of metal–metal bonds in GaSe and InSe had the right sign and were 33% too small, but are too few for a test. No shift at a vacancy or a hydride was checked.", "series": "XPS shifts: pairs of H in oxygen vacancies in amorphous In–Ga oxide (In:Ga = 1:5)", "cell": {"name": "cell 3, site 95", "atoms_with_no_defect": "In12 Ga60 O108", "side_Å": 13.06, "film's_density_g/cm³": 5.5}, "charge": "+2", "hydrogen_is": "one H on metal and a hydroxyl", "metals_about_the_vacant_site_in_the_perfect_film": "Ga3", "atoms_within_4_Å_of_the_defect_or_described_below,_by_their_numbers_in_this_cell,_xyz_in_Å": "the vacant site: -3.44 -2.09 0.43; H 179: 0.00 0.00 0.00; H 180: 1.64 0.70 0.90; O 114: 1.94 -0.13 1.35; Ga 30: 0.46 -1.31 0.90; O 120: 0.99 2.22 0.74; Ga 39: -1.68 -0.19 -0.62; O 127: -4.50 -0.41 0.72; O 146: -4.98 -3.09 -0.44; Ga 55: -4.52 -1.52 2.15; O 86: -1.34 -1.91 0.11; Ga 31: -4.86 -1.23 -0.94; Ga 47: 1.71 2.46 2.43; Ga 23: 3.37 -0.91 0.40; O 79: -2.06 1.03 0.84; O 126: -3.24 -2.87 2.76; O 128: -3.30 -0.65 -1.69; O 147: -1.30 0.81 -2.15; Ga 22: -1.52 -3.56 -0.64; O 139: 0.91 -0.83 -2.36; O 99: -2.02 -4.45 0.89; O 145: 3.00 1.55 3.31; Ga 68: -1.49 -3.34 2.31; O 173: 1.81 -2.38 0.01; O 76: 2.29 2.16 -1.72; O 119: 4.72 0.46 0.72; Ga 20: -1.04 2.51 1.47; O 161: -0.01 2.28 3.06; O 124: -2.61 -3.85 -2.03; Ga 54: 1.03 3.33 -0.75; O 143: -6.20 -2.35 2.00; O 104: -0.13 -2.04 2.50; O 164: 3.64 -0.45 -1.37; Ga 49: -4.35 -4.23 -1.82; Ga 45: 4.63 1.31 2.38; Ga 58: 2.34 0.43 -2.45; Ga 61: -6.45 -3.67 0.69; Ga 41: 1.41 -2.60 -1.79; Ga 12: -3.87 1.41 0.58; O 115: -4.24 -0.82 3.80; In 5: -3.77 -5.63 1.41; O 110: 2.56 4.14 2.12; Ga 16: -0.18 -0.13 -3.75; O 167: -0.90 3.66 -0.08; O 153: 4.11 -2.23 1.47; O 111: 6.53 -1.01 -1.68; In 11: -1.76 2.94 -2.02", "about_this_form": ["The film doesn't go back once this defect is undone, so its changes include a lasting rearrangement."], "atoms": [{"line": "O 1s of atom 114", "is": "a hydroxyl's O", "neighbours_(and_how_many_O_each_metal_has)": "Ga at 1.88 Å (5 O), Ga at 1.95 Å (4 O); H at 0.993 Å", "from_the_defect_Å": 0.99, "in_the_perfect_film": "Ga at 1.83 Å (4 O), Ga at 1.85 Å (4 O), Ga at 1.95 Å (5 O)", "moved_from_there_Å": 0.11, "initial-state_shift_in_r²SCAN_eV": 0.44, "of_which_the_change_from_the_perfect_film_eV": -0.28, "shift_with_the_hole_eV": {"r²SCAN": 0.94, "LAK": 1.05, "HSE06": 0.96}}, {"line": "Ga 2p of atom 30", "is": "the nearest metal to an H on metal", "neighbours": "O at 1.85, 1.93, 1.95 and 2.05 Å; H at 1.65 Å; nearest metal Ga at 2.85 Å", "from_the_defect_Å": 1.65, "in_the_perfect_film": "O at 1.82, 1.84, 1.85 and 1.87 Å; nearest metal Ga at 2.88 Å", "moved_from_there_Å": 0.37, "initial-state_shift_in_r²SCAN_eV": 0.24, "of_which_the_change_from_the_perfect_film_eV": -0.24, "shift_with_the_hole_eV": {"r²SCAN": 0.15, "LAK": 0.16, "HSE06": 0.15}}], "other_atoms_within_4_Å": {"columns": "the atom (and its neighbours), its distance from the defect in Å, its initial-state shift in r²SCAN, and the change in that from the perfect film, in eV", "rows": ["O 120 (Ga3) 1.66 0.09 0.04", "Ga 39 (4 O and 1 H, was 4 O) 1.80 0.36 -0.03", "O 127 (Ga3) 2.01 0.96 0.65", "O 146 (Ga3) 2.04 1.06 0.70", "Ga 55 (4 O) 2.11 0.95 0.40", "O 86 (Ga3) 2.13 0.35 -0.36", "Ga 31 (4 O, was 5 O) 2.16 0.51 0.10", "Ga 47 (4 O) 2.33 0.27 0.19", "Ga 23 (5 O) 2.41 -0.14 -0.27", "O 79 (Ga3) 2.45 0.40 0.08", "O 126 (Ga3, was InGa2) 2.46 1.02 0.77", "O 128 (Ga3) 2.57 0.11 -0.48", "O 147 (InGa3, was InGa2) 2.64 0.03 -0.13", "Ga 22 (4 O, was 5 O) 2.64 0.23 0.13", "O 139 (Ga3) 2.66 0.26 0.32", "O 99 (InGa2) 2.80 0.66 0.48", "O 145 (Ga3) 2.88 0.03 -0.53", "Ga 68 (4 O) 2.98 0.36 0.38", "O 173 (InGa3) 2.98 0.40 -0.01", "O 76 (Ga3) 3.07 0.31 -0.21", "O 119 (Ga3) 3.09 -0.20 -0.24", "Ga 20 (5 O) 3.09 0.20 0.17", "O 161 (InGa2) 3.14 0.43 0.19", "O 124 (Ga3) 3.14 0.22 0.12", "Ga 54 (5 O, was 4 O) 3.16 0.47 0.46", "O 143 (Ga3) 3.19 1.05 0.11", "O 104 (Ga3) 3.23 0.37 -0.19", "O 164 (Ga3) 3.24 -0.14 -0.17", "Ga 49 (4 O) 3.24 0.18 0.15", "Ga 45 (4 O) 3.38 -0.12 0.02", "Ga 58 (4 O) 3.41 0.19 0.23", "Ga 61 (4 O) 3.41 0.51 0.27", "Ga 41 (4 O, was 5 O) 3.45 0.04 0.33", "Ga 12 (4 O) 3.53 0.22 0.34", "O 115 (Ga3) 3.69 0.34 -0.29", "In 5 (4 O, was 5 O) 3.70 0.59 0.08", "O 110 (Ga3, was InGa2) 3.76 0.84 0.94", "Ga 16 (5 O, was 4 O) 3.76 -0.08 -0.06", "O 167 (InGa3, was InGa2) 3.77 0.60 0.99", "O 153 (InGa2) 3.87 0.24 -0.14", "O 111 (InGa2) 3.90 0.42 0.50", "In 11 (6 O) 3.98 -0.17 0.22"]}, "initial-state_shifts_in_r²SCAN_of_the_cell's_106_O_other_than_a_hydroxyl's": {"mean_change_from_the_perfect_film_of_the_24_within_4_Å_eV": 0.13, "greatest_eV": {"here": 1.06, "at_the_same_sites_in_the_perfect_film": 0.94}, "number_over_+0.8_eV": {"here": 6, "at_the_same_sites_in_the_perfect_film": 2}}, "rough_addition_to_the_shifts_beside_the_defect_if_it_were_alone,_with_no_background_or_free_carriers,_as_a_point_charge_in_the_film's_calculated_static_permittivity_eV": 0.45, "mean_seconds_for_one_hole_on_16_vCPUs,_with_the_last_two_starting_from_r²SCAN's_orbitals": {"the start in PBEsol": 291, "r²SCAN": 426, "LAK": 532, "HSE06": 3076}, "run_times": ["r²SCAN ground state, with core levels and field gradients, in VASP, 2 runs (180 to 181 atoms): 642 to 722 s each on 16 vCPUs (AMD EPYC, Intel Xeon).", "single points with a core hole in r²SCAN, then LAK, then HSE06, in VASP, 2 runs (181 atoms): 4,287 to 4,366 s each on 16 vCPUs (AMD EPYC).", "LAK ground state, with core levels and field gradients, in VASP (181 atoms): 873 s on 16 vCPUs (AMD EPYC).", "HSE06 ground state, with core levels and field gradients, in VASP (181 atoms): 3,046 s on 16 vCPUs (AMD EPYC)."]}